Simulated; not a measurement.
{"formula": "TaPt3", "space_group": "P6_3/mmc", "property": "optical response and colour of a metal", "method": {"name": "r²SCAN", "program": "dft", "known_error": "In our tests on 21 metals, its reflectance near 633 nm missed the measured one by 4 percentage points in the median, but by 19 to 28 in copper, TiN and AuAl₂, and in an earlier test by 38 in VN."}, "notes": ["The spectrum is that of independent particles, without local fields or spin–orbit coupling. The free electrons' damping isn't calculated, but taken as 0.1 eV. The transitions between bands are smeared by 0.1 eV, and their lifetimes, which would smooth peaks and dips, are left out.", "A reflectance is a flat surface's at normal incidence, and the colour is that of its mirror reflection in daylight. They and ε are means over polarisations. The film is free-standing and has that mean ε, and the sunlight is AM1.5G. The sphere is far smaller than the wavelength, and a value for a range is a mean over photon energy. The dip is the lowest clear local minimum from 390 to 750 nm, and its place is only rough.", "The lowest plasmon is taken as the first energy at which ε₁ rises through zero with an ε₂ under 2, or under 5 if that zero is sharp. The strongest peak of energy loss can lie far higher. Over 8 eV ε₁ often grazes zero, so the plasmon can be many eV wide, and another zero could have counted. Its energy hasn't been tested against measurement."], "structure": {"cell": {"a": 5.562, "c": 4.658}, "sites": [["Ta", "2c", "1/3", "2/3", 0.25], ["Pt", "6h", 0.8312, 0.6624, 0.25]], "relaxed_in": "r²SCAN", "starting_structure": "a calculated one from the Alexandria database"}, "values": {"unscreened_plasma_energy_of_free_electrons_eV": 3.49, "least_unscreened_plasma_energy_over_polarisations_eV": 3.38, "polarisation_of_plasmon_and_onset": "none, as they are those of the mean ε", "lowest_plasmon_eV": 14.01, "interband_onset_eV": null, "reflectance_percent": {"450 nm": 57, "550 nm": 51, "633 nm": 53, "650 nm": 55}, "permittivity_at_633_nm": {"ε1": 8.3, "ε2": 24}, "dip_in_reflectance": {"wavelength_nm": 590, "reflectance_percent": 50}, "interband_ε2": {"0.5 eV": 18, "0.75 eV": 21, "1 eV": 28, "1.25 eV": 29, "1.5 eV": 32, "2 eV": 23, "3 eV": 29, "5 eV": 11}, "colour_CIELAB": {"L*": 77, "a*": 2, "b*": -5, "C*": 6}, "sunlight_absorbed_by_an_opaque_piece_percent": 45, "daylight_through_a_10_nm_film_percent": 18, "width_of_hyperbolic_range_eV": 0.0, "absorption_of_a_small_sphere_in_water_um2_per_um3": {"400 to 700 nm": 7.4, "700 to 1350 nm": 2.9}, "mean_interband_ε2_from_800_to_2500_nm": 26}, "ground_state": {"method": "r²SCAN", "program": "dft", "energy_above_hull_meV_per_atom": 27, "magnetic_order": "none"}, "notes_on_the_results": {"notes": ["The free electrons' plasma energy is 3.49 eV (3.4 across c and 3.7 along c). The mean ε₁ first rises through zero at 0.52 eV, but with an ε₂ of 26 that is too damped to count as a plasmon. The lowest zero that is sharp, or has little loss, is the plasmon at 14.01 eV.", "Up to 8 eV, the mean ε₂ of the transitions between bands has local peaks of 35 at 1.6 eV and 31 at 2.8 eV. It is already over 1 at 0.3 eV, the lowest energy that is looked at, so no onset is given. A clear window, in which it stays under 1 just above the plasmon, is looked for only where the plasmon lies under 5 eV.", "At 633 nm, depending on the polarisation, it reflects 51% across c and 56% along c, a contrast of 5 points.", "The absorption of a small sphere of it in water has no strong, clear peak between 0.5 and 5 eV, but rises to 45 μm² per μm³ by 5 eV. The sphere's plasmon needs ε₁ near −3.5 and a small ε₂.", "From 3.35 eV to 3.98 eV, ε₁ is negative for one polarisation and positive for another, and that is the widest of several such stretches. But to count as hyperbolic it has to be larger in size than ε₂ in both, and no such range is 0.05 eV wide. Within that stretch it comes nearest at 3.71 eV, where ε is −5.3 + 26i across c and 5.1 + 24i along c.", "The remaining notes are on the crystal's structure and ground state.", "The crystal lies 27 meV per atom above another structure of this formula, a measured one (COD 1523695) in space group P2_1/m."]}, "run_times": {"this_property": ["r²SCAN single point with independent-particle optics (8 atoms, 640 k-points, 147 bands, k·p interpolation between the k-points): 94 s on 4 vCPUs (Intel Xeon)."]}}